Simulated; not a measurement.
{"material": "amorphous Ni₅₅Hf₂₅Zr₂₀", "family": "amorphous metals", "design": {"base": "Ni", "second": "Zr", "second_percent": 20, "third": "Hf", "third_percent": 25, "fourth": null, "fourth_percent": 0}, "nominal_atomic_percent": {"Hf": 25.0, "Ni": 55.0, "Zr": 20.0}, "method": "One cell of this glass, which learned potentials quenched from the melt and DFT then relaxed. One cell's values scatter about the glass's. So fast a quench leaves more disorder than a real glass has, and the composition may really crystallise or unmix. VASP then calculated the cells in r²SCAN at one k-point, without spin. A cell counts as relaxed if no force is over 0.15 eV/Å. For the moduli, our DFT code relaxed the atoms of this cell further, to a tolerance of 0.01 eV/Å, in r²SCAN at one k-point, at VASP's volume and with spin treated as in VASP. No atom moved by more than 0.04 Å. Our DFT code then relaxed the atoms again under each of six strains, at ±1%. A cell gives no moduli if an atom then moves by over 0.15 Å. One k-point is coarse for a metal, so a finer mesh could move the moduli either way. The moduli are Voigt's averages, an upper bound. Neighbours are counted within the mean of their solid-angle shells, and their means are over the atoms. The mean bond length averages each kind of bond's median. The formation energy is from the elements' crystals and molecules, whose runs had their own cutoff and k-meshes, with no correction.", "check_against_measurements": {"summary": "Against measurements on amorphous metals, this method's mean error, and its root-mean-square error in a change, were: density 3% high and 9% (31 cases); Young's modulus 9% low and 17% (58 cases, and 2 with no value). Over amorphous materials of all sorts, they were 1% high and 2% for 50 bond lengths, and 1% high and 13% for 53 coordination numbers. No formation energy or thermal conductivity was compared. Magnetisations were compared almost only for alloys rich in Fe, Co and Ni. The spins start parallel, so a dilute alloy can keep a moment here and really be no ferromagnet, as Co₄₅Y₅₅ did, with 0.12 T. Moduli for which DFT relaxed the atoms under strain, as here, weren't compared with measurements. In those that were, a learned potential proposed how the atoms shift, which relaxes them less fully, and so gives stiffer values. So this record's method is probably further below measured moduli, on average, than that comparison shows.", "properties": {"density": {"bar": "missed, with an error in a change of 9%, against a bar of 5.5% and 80% for predicting no change", "least_change_taken_as_resolved": "10%"}, "Young's modulus": {"bar": "unchecked", "least_change_taken_as_resolved": "22%"}}}, "atoms_in_the_cell": {"Hf": 25, "Ni": 55, "Zr": 20}, "density_g_per_cm3": 10.159, "youngs_modulus_gpa": 88.33, "mean_coordination": 12.1, "mean_bond_length_angstrom": 2.808, "formation_energy_ev_per_atom": -0.36, "bulk_modulus_gpa": 153.4, "shear_modulus_gpa": 31.456, "failures": [], "structure_from_the_learned_potential": {"cubic_cell_side_angstrom": 11.616, "positions_angstrom": {"Hf": [[6.53, 5.054, 2.808], [0.248, 9.461, 5.705], [1.237, 5.673, 11.24], [5.013, 8.023, 5.712], [3.188, 7.918, 10.378], [10.056, 8.157, 8.14], [10.837, 1.151, 9.448], [0.689, 3.313, 1.978], [2.1, 8.35, 3.428], [1.685, 5.276, 4.565], [11.351, 0.086, 0.906], [1.961, 11.143, 10.237], [0.632, 3.731, 8.884], [6.744, 11.507, 10.083], [9.285, 10.535, 3.925], [9.487, 5.681, 6.139], [7.909, 0.532, 1.464], [4.51, 10.21, 0.73], [5.681, 4.723, 9.507], [6.751, 8.764, 8.401], [0.608, 8.624, 0.512], [1.292, 6.602, 7.832], [7.327, 8.011, 3.778], [5.59, 7.391, 1.089], [3.372, 2.524, 9.16]], "Ni": [[6.787, 5.124, 0.253], [5.932, 2.211, 9.154], [9.547, 8.446, 5.411], [10.944, 10.24, 10.365], [4.631, 8.886, 3.08], [2.533, 7.493, 5.839], [8.264, 0.958, 5.287], [4.183, 5.581, 11.393], [4.729, 4.211, 4.424], [2.757, 3.6, 11.44], [8.352, 1.584, 8.349], [4.614, 9.899, 9.615], [8.177, 7.009, 1.553], [4.4, 6.554, 3.728], [2.967, 5.169, 9.257], [0.004, 6.963, 5.546], [7.7, 3.007, 1.776], [8.72, 9.711, 9.694], [9.639, 3.94, 8.578], [0.773, 8.482, 9.526], [8.307, 5.94, 8.315], [3.993, 0.271, 8.331], [10.903, 0.37, 5.511], [8.353, 3.663, 4.595], [4.061, 7.416, 8.082], [4.578, 2.559, 6.76], [10.761, 5.997, 9.322], [0.148, 10.474, 8.103], [6.597, 5.743, 5.27], [8.676, 5.858, 3.758], [3.654, 11.369, 3.189], [2.179, 3.485, 6.815], [10.522, 6.768, 0.205], [5.419, 0.782, 1.775], [6.711, 9.124, 11.128], [6.88, 9.782, 1.952], [7.724, 7.517, 6.47], [6.114, 6.275, 7.612], [2.052, 10.392, 1.513], [10.735, 4.084, 10.912], [3.903, 0.373, 5.741], [0.107, 4.604, 6.508], [9.111, 0.19, 10.893], [11.457, 9.798, 2.717], [10.837, 4.625, 3.988], [0.609, 2.687, 4.877], [5.125, 10.137, 6.977], [4.406, 0.69, 10.77], [10.042, 2.221, 0.697], [0.837, 2.166, 11.118], [0.842, 6.021, 2.123], [3.083, 9.908, 5.132], [7.468, 9.819, 5.89], [5.64, 7.178, 10.049], [2.945, 7.464, 1.235]], "Zr": [[8.29, 6.777, 10.557], [9.571, 4.792, 1.524], [6.287, 2.199, 3.968], [9.955, 1.993, 3.431], [7.104, 3.68, 6.954], [2.681, 9.595, 7.656], [3.401, 4.899, 2.065], [9.116, 9.347, 0.724], [10.569, 7.442, 3.152], [1.217, 0.1, 3.791], [6.286, 0.664, 6.963], [3.11, 2.364, 4.372], [10.119, 2.55, 6.529], [1.54, 0.955, 7.029], [5.381, 2.908, 0.348], [4.051, 5.141, 6.689], [9.24, 10.985, 7.335], [8.229, 2.979, 10.542], [2.821, 1.28, 1.145], [5.872, 10.8, 4.164]]}}, "structure_relaxed_by_dft": {"cubic_cell_side_angstrom": 11.586, "positions_angstrom": {"Hf": [[6.487, 5.001, 2.834], [0.242, 9.386, 5.656], [1.235, 5.726, 11.186], [4.954, 7.994, 5.698], [3.215, 8.036, 10.462], [10.046, 8.155, 8.129], [10.829, 1.194, 9.378], [0.633, 3.339, 1.955], [2.096, 8.304, 3.431], [1.776, 5.183, 4.465], [11.318, 0.103, 0.834], [1.979, 11.109, 10.246], [0.622, 3.775, 8.799], [6.772, 11.5, 9.965], [9.213, 10.419, 3.883], [9.594, 5.646, 6.241], [7.641, 0.484, 1.413], [4.707, 10.463, 0.824], [5.627, 4.763, 9.506], [6.754, 8.717, 8.375], [0.597, 8.625, 0.49], [1.22, 6.588, 7.777], [7.242, 7.948, 3.85], [5.526, 7.387, 1.131], [3.374, 2.561, 9.063]], "Ni": [[6.708, 5.087, 0.316], [5.928, 2.237, 9.063], [9.536, 8.325, 5.37], [10.902, 10.238, 10.264], [4.598, 8.93, 3.045], [2.541, 7.453, 5.834], [8.3, 0.812, 5.291], [4.119, 5.591, 11.344], [4.652, 4.25, 4.505], [2.687, 3.6, 11.294], [8.352, 1.625, 8.315], [4.647, 9.91, 9.593], [8.087, 7.013, 1.598], [4.377, 6.524, 3.696], [2.927, 5.184, 9.217], [0.087, 6.87, 5.395], [7.637, 2.958, 1.797], [8.667, 9.612, 9.725], [9.626, 3.964, 8.55], [0.8, 8.449, 9.515], [8.237, 5.904, 8.334], [3.933, 0.257, 8.264], [10.849, 0.322, 5.451], [8.448, 3.72, 4.565], [4.008, 7.414, 8.118], [4.637, 2.563, 6.703], [10.728, 6.004, 9.363], [0.158, 10.436, 8.05], [6.572, 5.697, 5.268], [8.652, 5.918, 3.849], [3.593, 11.301, 3.142], [2.233, 3.348, 6.709], [10.461, 6.759, 0.29], [5.236, 1.338, 2.262], [6.657, 9.159, 11.131], [6.966, 9.598, 1.995], [7.739, 7.441, 6.473], [6.067, 6.287, 7.602], [2.181, 10.27, 1.377], [10.707, 4.076, 10.922], [3.908, 0.338, 5.767], [0.241, 4.512, 6.365], [9.095, 0.204, 10.857], [11.43, 9.816, 2.671], [10.849, 4.594, 3.96], [0.647, 2.591, 4.739], [5.107, 10.074, 7.021], [4.374, 0.674, 10.6], [9.938, 2.206, 0.689], [0.773, 2.16, 11.066], [0.799, 5.982, 2.112], [3.052, 9.879, 5.113], [7.456, 9.762, 5.894], [5.598, 7.212, 10.07], [2.894, 7.32, 1.298]], "Zr": [[8.258, 6.726, 10.577], [9.478, 4.759, 1.596], [6.418, 2.288, 4.247], [9.898, 1.934, 3.354], [7.124, 3.741, 6.989], [2.662, 9.573, 7.62], [3.421, 4.698, 1.967], [9.13, 9.354, 0.681], [10.509, 7.46, 3.086], [1.202, 0.076, 3.761], [6.298, 0.623, 6.957], [3.224, 2.27, 4.269], [10.123, 2.534, 6.46], [1.527, 0.931, 6.953], [5.394, 2.784, 0.219], [3.993, 5.156, 6.735], [9.216, 10.919, 7.392], [8.222, 3.039, 10.513], [2.768, 1.334, 1.099], [5.864, 10.822, 4.139]]}}, "run_times": ["tight r²SCAN relaxation in our DFT code, 6 runs (100 atoms): 51 to 101 s each on 16 vCPUs (AMD EPYC, Intel Xeon).", "r²SCAN relaxations in our DFT code at a strain of each sign, 27 runs (100 atoms): 72 to 265 s each on 16 vCPUs (AMD EPYC, Intel Xeon)."]}